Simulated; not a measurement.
{"formula": "Bi2O3", "space_group": "P-42_1c", "property": "point defect", "of": {"defect": "Cl on O's site", "site": ["O", "8e", 0.1794, 0.2111, 0.5467]}, "method": {"name": "r²SCAN supercell at one k-point, searched from several starting structures in PBEsol, corrected for its size, and set against HSE06's band edges", "program": "VASP 6.6.1, with our DFT code for the band edges and the permittivity, and pydefect 0.10.1 for the correction", "known_error": "Twenty donors' levels were 0.15 eV from measured ones on average, but the seven deeper than 0.1 eV were 0.4 off and the worst 1.4; formation energies were 0.5 eV off for Schottky and Frenkel pairs, nearly all in halides, and a like calculation of neutral oxygen vacancies was 0.8 eV off."}, "notes": ["Charges from +1 to −1 were calculated, in a supercell of 60 atoms whose images lie 9.7 Å apart. There, at one mean-value k-point, away from Γ, VASP relaxed eleven defect structures with PBEsol, and then, with r²SCAN, the best at each charge that the defect held. A relaxation stops, often at its first step in the second functional, once it is predicted to gain under 4 meV more in the first or 8 meV in the second, and that gain is counted. One that runs out of steps may have up to 50 meV left. The size correction (after Kumagai and Oba) uses a static permittivity of 19 to 42 by axis. Of two sites it is on the one that is lowest at a charge of +1, by 1.35 eV in PBEsol. Its other charges were started only there, and on another site its levels may differ.", "Only the nearest neighbours are listed, so longer bonds may be left out. In such a compound of Bi, HSE06's gap may be too wide as well as too narrow, and the levels' depths err with it. The edges' error also passes into the formation energies of charged states, and of those with a shallow or localised carrier.", "The remaining notes are on the crystal's structure and ground state.", "A real form can lie above another if it is made at high pressure or temperature. DFT can also misrank two forms, as r²SCAN puts rutile above anatase, and hcp Co above bcc.", "With spin–orbit coupling a gap in r²SCAN is usually too narrow, so it needn't be nearer the real one than the gap without."], "caution": "Some of these results are doubtful; see the notes after them.", "values": {"host_band_gap_eV": 2.68, "stable_charges": [1, 0], "transition_levels": [{"charges": "+1/0", "above_valence_band_eV": 2.67, "below_conduction_band_eV": 0.0, "kind": "shallow donor"}], "formation_energy_with_fermi_level_at_valence_band_top_eV": {"+1": -1.17, "0": 1.5}, "formation_energy_with_fermi_level_in_mid_gap_eV": 0.17, "growth_for_these_energies": {"favours_the_defect": "most", "chemical_potentials_from_elements_at_0_K_eV": {"Cl": -2.31, "O": -2.12}, "in_equilibrium_with": ["elemental Bi", "solid Bi₂₄O₃₁Cl₁₀ from the Materials Project"]}}, "structure": {"cell": {"a": 7.851, "c": 5.637}, "sites": [["Bi", "8e", 0.0271, 0.2586, 0.243], ["O", "4d", 0, 0.5, 0.4018], ["O", "8e", 0.1794, 0.2111, 0.5467]], "relaxed_in": "r²SCAN", "starting_structure": "a measured one from the Crystallography Open Database"}, "ground_state": {"method": "r²SCAN", "program": "our DFT code", "energy_above_hull_meV_per_atom": 8, "magnetic_order": "none"}, "notes_on_the_results": {"notes": ["Aligned by the mean electrostatic potential, HSE06's valence-band top lies 0.48 eV below r²SCAN's, and its conduction-band bottom 0.14 eV above r²SCAN's, whose gap is 2.05 eV with the supercell's settings. These values leave out spin–orbit coupling, which narrows the ground state's gap by 0.17 eV. Unless it is said below, a deep level stays put while those edges move, so its depth changes by that edge's shift.", "The level (+1/0) is shallow: no deeper state of its electron was found by a search that began in PBEsol, and a hydrogen-like model with a calculated band mass of 0.35 free-electron masses binds it by under 0.01 eV.", "At a charge of +1, it has 3 Bi at 2.74 to 2.98 Å and 6 O at 3.00 to 3.34 Å, where O had 3 Bi at 2.12 to 2.38 Å and 6 O at 2.79 to 3.12 Å, and lies 0.5 Å off the site.", "At a charge of −1 the extra electrons spread widely from each of the search's usual starting structures that settled in PBEsol, whose conduction band lies too low. So four distorted starting structures were relaxed again at a k-point where that band lies 0.43 eV higher. None gave a settled structure with those electrons localised in the gap. A DX centre isn't ruled out.", "Cl₂ and O₂ are taken as no richer than at 1000 K and 1 bar, and all else is at 0 K. With the Fermi level less than 1.17 eV above the valence-band top its energy is below zero, so it would form until it had pushed the Fermi level back. The supercell's shape and volume were held, and the strain around this Cl reaches its images, so the formation energies may be too high or too low.", "The remaining notes are on the crystal's structure and ground state.", "The crystal lies 8 meV per atom above another structure of this formula, a measured one (COD 1526458) in space group P2_1/c.", "Without spin–orbit coupling, a wide gap in r²SCAN of an oxide of Bi is typically within about 10% of the measured edge of absorption."]}, "run_times": {"this_property": ["Our DFT code, r²SCAN single point (20 atoms, 24 k-points): 14 s on 4 vCPUs (AMD EPYC).", "Our DFT code, HSE06 single point (20 atoms, 36 k-points): 66 s on 16 vCPUs (AMD EPYC).", "Our DFT code, r²SCAN single point with band energies (20 atoms, 54 k-points, bands at 4 k-points): 16 s on 4 vCPUs (AMD EPYC).", "Our DFT code, r²SCAN DFPT Γ-point phonons, permittivity and Born charges with their ground state (20 atoms, 48 k-points, further k-points of its own for the field's response): 80 s on 16 vCPUs (AMD EPYC).", "pydefect, finite-size charge corrections, 10 runs: 2 s each on 4 vCPUs, summing to 20 s.", "Its runs, timed or not, include those on the perfect crystal, and any on an element, but not those behind its hull of competing phases."]}}